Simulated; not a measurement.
{"formula": "Tl2Ba2AgO6", "space_group": "C2/m", "property": "plasma frequency and Fermi velocity", "method": {"name": "r²SCAN", "program": "The DFT code and BoltzTraP2 26.3.1", "known_error": "In our tests on 28 metals, its plasma frequencies missed the measured ones by 13% in the median and were mostly too high, most of all in the magnets Fe and FeSn, at 1.7 and 2.6 times the measured."}, "notes": ["BoltzTraP2 interpolated the bands from 826 irreducible k-points. The sums over the Fermi surface are at 300 K, without spin–orbit coupling. The plasma frequency is Drude's, unscreened. All electrons are taken to have one mean free path λ, which isn't calculated. Correlations that make electrons heavier are left out."], "caution": "The crystal's structure or ground state is in some doubt; see the notes after the results.", "values": {"plasma_frequency_eV": 2.49, "rms_fermi_velocity_1e5_m_per_s": 5.35, "resistivity_times_mean_free_path_1e-16_ohm_m2": 56.7, "lowest_plasma_frequency_eV": 0.23, "highest_plasma_frequency_eV": 3.05, "resistivity_times_mean_free_path_along_best_axis_1e-16_ohm_m2": 38.2, "resistivity_times_mean_free_path_along_worst_axis_1e-16_ohm_m2": null}, "structure": {"cell": {"a": 5.824, "b": 5.739, "c": 11.805, "beta": 103.93}, "sites": [["Tl", "4i", 0.1781, 0, 0.4058], ["Ag", "2a", 0, 0, 0], ["Ba", "4i", 0.42, 0, 0.8358], ["O", "4e", 0.25, 0.25, 0], ["O", "4i", 0.12, 0, 0.2325], ["O", "4i", 0.2552, 0, 0.5832]], "relaxed_in": "r²SCAN", "starting_structure": "a calculated one, made by putting other elements into a structure from the Materials Project or the Crystallography Open Database and relaxing it with the learned potential PET-OMat"}, "ground_state": {"method": "r²SCAN", "program": "dft", "energy_above_hull_meV_per_atom": 55, "magnetic_order": "none"}, "notes_on_the_results": {"notes": ["The plasma frequency is 3.05 eV along a, 3.04 along b and 0.23 normal to the ab plane, with a root mean square of 2.49. On their own k-mesh, these sums have 0.14 states per eV and atom at the Fermi level.", "The resistivity times λ is 38.2 × 10⁻¹⁶ Ω m² along b, 38.2 along a and 1900 normal to the ab plane, with a harmonic mean of 56.7. A product of over 999 isn't given as a value, since it is only rough, and the k-mesh's noise can make it far too low.", "The remaining notes are on the crystal's structure and ground state.", "By the formula's charges, there are holes on its Ag or its anions, which r²SCAN may spread too far. So the real crystal may have moments or a gap, as most other salts with such holes do in our calculations."]}, "run_times": {"this_property": ["r²SCAN single point with band energies, 5 runs (11 atoms, 300 k-points): from 7 s (bands at 113 k-points) to 33 s (bands at 826 k-points) on 16 vCPUs, summing to 1.9 min.", "BoltzTraP2, band interpolation and Boltzmann transport, 3 runs (11 atoms, 2 bands): from 3 s (113 irreducible k-points) to 5 s (826 irreducible k-points) on 4 vCPUs (Intel Xeon), summing to 12 s.", "Together these used 31 vCPU-minutes."]}}